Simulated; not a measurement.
{"step": "CHCN* → CH* + CN*", "face": "Co(0001)", "about": "Part of a network of reactions for the thermal atomic layer deposition of Co on itself. The slab was cut from the crystal at rev-vdW-DF2's lattice (a = 2.478, c = 4.003 Å), and is 6.0 Å thick, with its lowest 50% of atoms held. It's a magnet in rev-vdW-DF2, with up to 1.7 μB on an atom, and the learned potentials that proposed its structures take no spin. In rev-vdW-DF2's tests of this slab with Cl, CO and an adatom, a finer k-mesh than the energies' moved an energy of adsorption by up to 0.02 eV (1.2%), a wider cell (where the site was the same) by 0.01 eV (0.7%), and more held layers by 0.02 eV (0.9%), where the percentages are of those energies' mean size. r²SCAN+rVV10 makes the clean slab a stronger magnet than rev-vdW-DF2 does (1.80 μB an atom against 1.67), and can stand apart on it: counted from CH₄ and H₂, it puts a C atom 0.67 eV higher, against at most 0.13 on the pure metals without spin.", "method": "Plane-wave PAW DFT in our DFT code. rev-vdW-DF2 made the structures and vibrations, from starts that learned potentials proposed, and r²SCAN+rVV10, optB88-vdW and RPBE are single points on those structures. optB88-vdW is close kin to rev-vdW-DF2, so their agreement shows little, and RPBE has no dispersion, so it binds large fragments too weakly. A star marks what is adsorbed. Each fragment is alone in its cell on a clean face, where a film that grows is crowded and rough. Energies are electronic, with no zero-point energy unless they say so. The slab is Co64, with its lowest 32 atoms held, in a cell of 0.85 nm² by 22.5 Å, with a dipole correction. Its k-mesh is 2×2 shifted for structures and 3×3 shifted for energies, which are extrapolated from a Gaussian smearing of 0.2 eV. Each energy had a search for lower electronic states. rev-vdW-DF2's also tested for a magnet, and the other methods have spin only where it found one. Wavenumbers are with the slab held still, so by the reduced mass the stretch of a bond to one of its atoms is too low, by up to about half where that atom is much the lighter. Reactants and products are each at their lowest found, and apart, from runs that aren't among those timed here. Atoms count as bonded within 1.22 times the sum of their covalent radii plus 0.1 Å, and hollows of different stacking aren't told apart.", "search": "The learned potential PET-MAD began 18 scans and 40 guesses with the bonds half made, and refined the lowest, which it also tried at 24 other places. Another learned potential climbed from 32 copies of the lowest tops. DFT tried 3 of the lowest paths, and a lower one may exist. Moves between sites and conformers are taken to be faster than the step. One calculator jumped between all these structures, which is the likely cause of any warning on its trajectory's energy.", "known_errors": ["Against 15 barriers of small molecules on Ru, Rh, Ir and NiAl, derived from measurements (three are those of functionals that match molecular beams, one of them RPBE), the mean absolute error was 0.41 eV (46% of the mean size) in rev-vdW-DF2, 0.50 (55%) in r²SCAN+rVV10, 0.35 (39%) in optB88-vdW and 0.16 (18%) in RPBE. On average rev-vdW-DF2 put the 7 from the gas 0.56 eV (77%) too low, the 5 splittings on the surface 0.29 eV (31%) too low and the 3 recombinations 0.28 eV (22%) too high. In rev-vdW-DF2, 29 differences between them of over 0.2 eV (0.87 on average) were 58% off, and 86% had the right sign. So rev-vdW-DF2 missed our pass mark (0.2 eV and 25%, with differences under 50% off and 85% right in sign). RPBE met it. Trends between faces are barely tested. No measured case had a halogen, a precursor or a large ligand, or was on Mo or a silicide.", "A random 162 steps were searched again on PET-MAD alone, about three times as hard and from another seed. In rev-vdW-DF2 its top was over 0.1 eV lower (about 14% of a typical barrier) in 24, and that much higher in 11. Only 10 of the lower ones were converged saddles that lead to the products, and those were at most 0.5 eV lower.", "As a test of the program alone, VASP made r²SCAN+rVV10 single points on the same structures for 1099 steps of smaller fragments without spin. Its barriers differed from our DFT code's by a mean 0.004 eV (0.6% of their mean size), and by at most 0.03."], "outcome": "The top is a saddle that was converged on DFT's forces, with a negative curvature along its mode. DFT relaxations from its two sides gave the structures before and after it. Those could stop at 0.05 eV/Å, so either may be a shelf and no true minimum. The C–C distance is already 2.13 Å in the minimum before this saddle, which is past what counts as a bond. DFT also followed that first stretch, and its top lies 0.02 eV lower in rev-vdW-DF2, though that is no converged saddle.", "top_above_the_reactants_eV": {"rev-vdW-DF2": 0.61, "r²SCAN+rVV10": 0.8, "optB88-vdW": 0.58, "RPBE": 0.67, "range": "0.22 eV, 33% of their mean size (0.22 eV without RPBE)"}, "reaction_energy_eV": {"rev-vdW-DF2": -0.37, "r²SCAN+rVV10": -0.04, "optB88-vdW": -0.41, "RPBE": -0.31, "range": "0.37 eV, 131% of their mean size (0.37 eV without RPBE)", "signs": "agree"}, "rates": {"about": "By transition-state theory, at kT/h over the highest in free energy of the top and the two sides, with no tunnelling, diffusion or count of equivalent paths. Where two fragments meet, a constant is per site, and is to be multiplied by both coverages. The adsorbate's atoms vibrate harmonically on a rigid slab, with imaginary modes and those under 50 cm⁻¹ raised to that, which understates the entropy of what is loosely bound.", "°C": [200, 300, 400], "forward": {"rev-vdW-DF2_zero_point_change_to_the_top_eV": -0.03, "rev-vdW-DF2_prefactor_over_the_top_at_300_°C_per_s": "2.4e+12", "log10_rate_constant_per_s": {"rev-vdW-DF2": [6.1, 7.2, 8.0], "r²SCAN+rVV10": [4.1, 5.6, 6.6], "optB88-vdW": [6.4, 7.5, 8.2], "RPBE": [5.5, 6.7, 7.6], "range": [2.3, 1.9, 1.6], "range_without_RPBE": [2.3, 1.9, 1.6]}}, "backward": {"rev-vdW-DF2_zero_point_change_to_the_top_eV": 0.0, "rev-vdW-DF2_prefactor_over_the_top_at_300_°C_per_s": "5.6e+12", "log10_rate_constant_per_s": {"rev-vdW-DF2": [2.3, 4.1, 5.4], "r²SCAN+rVV10": [3.8, 5.3, 6.5], "optB88-vdW": [2.2, 4.0, 5.3], "RPBE": [2.3, 4.1, 5.4], "range": [1.6, 1.3, 1.2], "range_without_RPBE": [1.6, 1.3, 1.2]}}}, "in_rev-vdW-DF2": {"apart": {"CHCN*": "C to 3 Co (×2); N to 3 Co", "CH*": "C to 3 Co", "CN*": "C to 3 Co; N to 3 Co"}, "along_the_path": {"before": {"eV_against_the_top_on_the_structures_mesh": -0.02, "parting_C1–C3_Å": 2.13, "bonded": "C to 3 Co (×2); N to 3 Co"}, "top": {"eV_against_the_top_on_the_structures_mesh": 0.0, "parting_C1–C3_Å": 2.24, "bonded": "C to 3 Co (×2); N to 3 Co"}, "after": {"eV_against_the_top_on_the_structures_mesh": -0.6, "parting_C1–C3_Å": 2.83, "bonded": "C to 3 Co (×2); N to 3 Co"}}, "at_the_top": {"bonds_to_the_slab_Å": {"C1–Co(s)": [1.76, 1.87, 2.18], "C3–Co(s)": [1.9, 1.96, 2.15], "N4–Co(s)": [2.01, 2.08, 2.1]}, "own_bonds_Å": {"C1–H2": 1.1, "C3–N4": 1.26}, "bader_charge_e": -1.3, "bader_charges_e": {"C1": -0.51, "H2": 0.09, "C3": 0.33, "N4": -1.21}, "work_function_eV": {"clean": 5.21, "with_it": 5.1}, "d_band_centre_of_the_bonded_atoms_when_clean_eV": -1.39, "moment_of_the_cell_μB": {"clean": 106.89, "with_it": 104.4}, "largest_move_of_a_slab_atom_Å": 0.3, "wavenumbers_cm-1": "156i 231 288 308 342 426 485 626 701 820 1493 3023", "structure_Å": "C1 0.00 0.00 1.26; H2 -0.08 0.03 2.35; C3 0.43 -2.19 1.41; N4 -0.71 -2.72 1.48; Co(s) -0.92 -1.15 0.11; Co(s) 1.57 -1.17 0.30; Co(s) 0.44 1.11 -0.04; Co(s) 0.46 -3.48 -0.07; Co(s) -2.05 -3.34 0.11"}}, "run_times": ["a search for a fragment's poses with the learned potential PET-MAD (68 atoms): 282 s on 16 vCPUs (AMD EPYC).", "a search for a step's saddles with the learned potential PET-MAD (68 atoms): 539 s on 16 vCPUs (Intel Xeon).", "rev-vdW-DF2 search for a saddle and its ends in our DFT code, with the learned potential PET-MAD choosing the steps, 3 runs (68 atoms): 617 to 2,936 s each on 16 vCPUs (AMD EPYC, Intel Xeon).", "rev-vdW-DF2 relaxation of a slab in our DFT code (64 atoms): 82 s on 16 vCPUs (Intel Xeon).", "rev-vdW-DF2 single point on a slab in our DFT code, with a search for lower electronic states, 3 runs (64 to 68 atoms): 138 to 294 s each on 16 vCPUs (AMD EPYC, Intel Xeon).", "r²SCAN+rVV10 single point on a slab in our DFT code, with a search for lower electronic states, 2 runs (64 to 68 atoms): 241 to 552 s each on 16 vCPUs (AMD EPYC, Intel Xeon).", "optB88-vdW single point on a slab in our DFT code, with a search for lower electronic states, 2 runs (64 to 68 atoms): 145 to 277 s each on 16 vCPUs (AMD EPYC, Intel Xeon).", "RPBE single point on a slab in our DFT code, with a search for lower electronic states, 2 runs (64 to 68 atoms): 124 s each on 16 vCPUs (AMD EPYC).", "searches for saddles and their ends with a learned potential, and not DFT (68 atoms): 15 s on one shared H100.", "rev-vdW-DF2 force constants of an adsorbate by finite differences in our DFT code (68 atoms): 1,460 s on 16 vCPUs (Intel Xeon)."]}